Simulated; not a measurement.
{"formula": "Rh3AuB", "space_group": "R-3m", "property": "Mössbauer parameters", "of": {"nucleus": "197Au"}, "method": {"name": "r²SCAN", "program": "dft", "known_error": "Those of linear gold(I) were 11 to 38% too small, and those of square-planar gold(III) up to 1.9 mm/s off, most of all where the measured one is near zero."}, "notes": ["Spin–orbit coupling is left out, which can move the gradients at and beside Au. In our tests it moved some heavy elements' by next to nothing, and Bi's in Bi₂Se₃ by over half."], "structure": {"cell": {"a": 5.517, "c": 15.371}, "sites": [["Rh", "18h", 0.1656, 0.8344, 0.4237], ["Au", "6c", 0, 0, 0.0904], ["B", "6c", 0, 0, 0.3336]], "relaxed_in": "r²SCAN", "starting_structure": "a calculated one from the Alexandria database"}, "values": {"sites": {"Au": {"isomer_shift_mm_per_s": null, "quadrupole_splitting_mm_per_s": 0.88, "Vzz_1e21_V_per_m2": 8.29, "asymmetry": 0, "Vzz_axis": "along c (towards a neighbouring Au)"}}}, "ground_state": {"method": "r²SCAN", "program": "dft", "energy_above_hull_meV_per_atom": 71, "magnetic_order": "none"}, "notes_on_the_results": {"notes": ["The parameters are for atoms at rest. Velocities are for the γ ray of 77.3 keV. The splitting has the sign of eQVzz, for the ground level's tabulated quadrupole moment Q of +547 mb (Stone, IAEA, INDC(NDS)-0833, 2021).", "At Au the isomer shift comes out as +1.91 mm/s.", "By Löwdin's projections in the DFT code, Au's d orbitals hold 9.63 electrons, and dxy + dx²−y² − (dxz + dyz)/2 − dz² is −0.09, with z along the axis of Vzz. These counts move charge from anions to cations, so they compare only between sites with like neighbours, and to about 0.03 electron. A positive imbalance makes Vzz more positive, but uneven p orbitals, which aren't counted, often outweigh it.", "The isomer shift is against a source in Pt, from the density at the nucleus by a straight line that is fitted to the measured shifts of 12 sites. It misses those by nearly a fifth of their range, so the shift isn't given as a value."]}, "run_times": {"this_property": ["r²SCAN single point with electric field gradients (10 atoms, 15×15×15 k-mesh): 2.5 min on 4 vCPUs (Intel Xeon).", "r²SCAN single point with electric field gradients on a coarser k-mesh as a check (10 atoms, 12×12×12 k-mesh): 99 s on 4 vCPUs (Intel Xeon).", "r²SCAN single point (10 atoms, 9×9×9 k-mesh): 40 s on 4 vCPUs (Intel Xeon).", "Together these used 19 vCPU-minutes."]}}